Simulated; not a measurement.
{"formula": "Ni3ZnSi2", "space_group": "P1", "property": "relaxed structure and formation energy", "method": {"name": "r²SCAN", "program": "dft", "known_error": "On alloys and other crystals with few anions or none in our tests, it missed measured formation enthalpies by 0.05 eV per atom and volumes by 1.5% on average. Its competing phases and elements may have used any of our builds. Put on one zero, their energies agreed within 0.13 meV per atom in nine of ten, but about one magnetic run in fifty ended in another state."}, "notes": ["A learned potential took the relaxation's first steps, and DFT finished it. No distortion of lower symmetry was looked for, except any that an order of spins or orbitals brings, so the crystal may be unstable against one.", "The hull is built from a list of measured and predicted phases of these elements, in the same method. Most of those were relaxed by a learned potential and then loosely by DFT, which in a few left the potential's cell as it was.", "In our tests the cohesive energies of 22 transition metals missed by 0.4 eV per atom on average, and a compound carries its elements' errors in proportion.", "The states at the Fermi level are averaged over about 0.1 eV.", "A label such as Ni1 counts that element's sites, in the structure's order.", "The formation energy is relative to ferromagnetic fcc Ni, hcp Zn and diamond Si.", "Our list of phases has no other structure of this formula, so none was compared.", "The relaxed crystal is itself among the listed phases, one from the Materials Project."], "values": {"formation_energy_eV_per_atom": -0.428, "energy_above_hull_meV_per_atom": 16, "cohesive_energy_eV_per_atom": 4.56, "band_gap_eV": 0.0, "states_at_fermi_level_per_eV_per_atom": 0.32, "unenhanced_sommerfeld_coefficient_mJ_per_K2_per_mol_of_atoms": 0.75, "density_g_per_cm3": 7.3, "volume_Å3_per_atom": 11.28, "magnetic_order": "none", "dimensions_of_bonding": 3, "is_polar": true, "nearest_neighbours_Å": {"Ni–Si": 2.22, "Ni–Zn": 2.39}, "neighbours": {"Ni1": "4 Si at 2.29 to 2.48 Å, 3 Zn (1 at 2.40, 1 at 2.42 and 1 at 2.47 Å) and 6 Ni at 2.71 to 2.84 Å", "Ni2, Ni4, Ni5, Ni8 and Ni9": "5 Si at 2.27 to 2.56 Å, 2 Zn at 2.43 to 2.47 Å and 6 Ni at 2.63 to 2.87 Å", "Ni3": "4 Si at 2.25 to 2.48 Å, 3 Zn (1 at 2.49, 1 at 2.52 and 1 at 2.54 Å) and 5 Ni at 2.60 to 2.83 Å", "Ni6 and Ni10": "4 Si at 2.30 to 2.45 Å, 3 Zn at 2.40 to 2.47 Å and 5 Ni at 2.66 to 2.87 Å", "Ni7": "3 Si (1 at 2.22, 1 at 2.35 and 1 at 2.48 Å), 4 Zn (1 at 2.39, 2 at 2.46 and 1 at 2.47 Å) and 6 Ni at 2.66 to 2.93 Å", "Ni11 and Ni12": "6 Si at 2.33 to 2.50 Å, 1 Zn at 2.42 to 2.43 Å and 6 Ni at 2.60 to 2.87 Å", "Zn1 and Zn2": "7 Ni at 2.39 to 2.47 Å and 6 Si at 2.73 to 2.78 Å", "Zn3 and Zn4": "7 Ni at 2.40 to 2.54 Å, 2 Zn at 2.66 to 2.70 Å and 4 Si at 2.70 to 2.81 Å", "Si1": "7 Ni at 2.29 to 2.56 Å, 4 Zn at 2.74 to 2.80 Å and 2 Si at 2.79 and 2.85 Å", "Si2, Si4, Si7 and Si8": "7 Ni at 2.27 to 2.49 Å and 2 Zn at 2.73 to 2.75 Å", "Si3": "7 Ni at 2.25 to 2.48 Å, 2 Zn at 2.74 and 2.80 Å and 4 Si at 2.79 to 2.86 Å", "Si5 and Si6": "7 Ni at 2.22 to 2.53 Å, 3 Zn at 2.70 to 2.81 Å and 3 Si at 2.79 to 2.86 Å"}, "shortest_distances_of_other_pairs_Å": {"Si–Si": 2.77}, "lowest_mixture_of_other_formulas": [{"formula": "Ni2Si", "space_group": "Pnma", "share_of_atoms": 0.333, "formation_energy_eV_per_atom": -0.529, "structure_is_from": "the Materials Project"}, {"formula": "NiSi", "space_group": "Pnma", "share_of_atoms": 0.333, "formation_energy_eV_per_atom": -0.475, "structure_is_from": "the Materials Project"}, {"formula": "Ni2Zn3Si", "space_group": "Fd-3m", "share_of_atoms": 0.333, "formation_energy_eV_per_atom": -0.328, "structure_is_from": "the Materials Project"}], "energy_above_that_mixture_meV_per_atom": 16}, "structure": {"cell": {"a": 4.479, "b": 4.488, "c": 13.474, "alpha": 88.58, "beta": 89.46, "gamma": 89.33}, "sites": [["Ni", "1a", 0, 0, 0], ["Ni", "1a", 0.005, 0.9863, 0.3258], ["Ni", "1a", 0.0072, 0.981, 0.6524], ["Ni", "1a", 0.2763, 0.4932, 0.0709], ["Ni", "1a", 0.2845, 0.4828, 0.4012], ["Ni", "1a", 0.2888, 0.4594, 0.7303], ["Ni", "1a", 0.4933, 0.7594, 0.9078], ["Ni", "1a", 0.5061, 0.7643, 0.2348], ["Ni", "1a", 0.5125, 0.7542, 0.5673], ["Ni", "1a", 0.7847, 0.2895, 0.8363], ["Ni", "1a", 0.8044, 0.295, 0.1687], ["Ni", "1a", 0.8096, 0.2862, 0.4993], ["Zn", "1a", 0.5, 0.9771, 0.3987], ["Zn", "1a", 0.4959, 0.9883, 0.0659], ["Zn", "1a", 0.5009, 0.9537, 0.7351], ["Zn", "1a", 0.9945, 0.7954, 0.8317], ["Si", "1a", 0.2999, 0.2782, 0.8964], ["Si", "1a", 0.3127, 0.2829, 0.2317], ["Si", "1a", 0.3213, 0.2741, 0.5646], ["Si", "1a", 0.801, 0.4777, 0.3366], ["Si", "1a", 0.8028, 0.4853, 0.0016], ["Si", "1a", 0.806, 0.4693, 0.6728], ["Si", "1a", 0.9952, 0.801, 0.1661], ["Si", "1a", 1.0003, 0.7888, 0.4977]], "relaxed_in": "r²SCAN", "before_relaxation": {"source": "a calculated one from the Materials Project", "space_group": "P1", "cell": {"a": 4.539, "b": 4.557, "c": 13.599, "alpha": 88.71, "beta": 89.44, "gamma": 89.14}, "sites": [["Ni", "1a", 0, 0, 0], ["Ni", "1a", 0.0001, 0.986, 0.3253], ["Ni", "1a", 0.0023, 0.9899, 0.6529], ["Ni", "1a", 0.2752, 0.4903, 0.0705], ["Ni", "1a", 0.2783, 0.4878, 0.4018], ["Ni", "1a", 0.2884, 0.4689, 0.7299], ["Ni", "1a", 0.493, 0.7576, 0.907], ["Ni", "1a", 0.5009, 0.7601, 0.2349], ["Ni", "1a", 0.5039, 0.7599, 0.5678], ["Ni", "1a", 0.7879, 0.2931, 0.8354], ["Ni", "1a", 0.802, 0.2935, 0.1678], ["Ni", "1a", 0.803, 0.2927, 0.4996], ["Zn", "1a", 0.4948, 0.9814, 0.3988], ["Zn", "1a", 0.4955, 0.9845, 0.0661], ["Zn", "1a", 0.4974, 0.9633, 0.735], ["Zn", "1a", 0.9939, 0.7993, 0.8318], ["Si", "1a", 0.3006, 0.2782, 0.8959], ["Si", "1a", 0.31, 0.2804, 0.232], ["Si", "1a", 0.3149, 0.2806, 0.5645], ["Si", "1a", 0.7967, 0.4769, 0.3365], ["Si", "1a", 0.8013, 0.4836, 0.0013], ["Si", "1a", 0.8038, 0.4791, 0.6726], ["Si", "1a", 0.9918, 0.7984, 0.166], ["Si", "1a", 0.993, 0.7942, 0.4982]]}}, "notes_on_the_results": {"notes": ["No lower state came from starting with parallel spins."]}, "run_times": {"relaxation_and_ground_state": ["The learned potential PET-OMat, first guess at the structure, which DFT may not use (24 atoms): 7 s on 4 vCPUs (AMD EPYC).", "r²SCAN single point, 4 runs (24 atoms): from 73 s (32 k-points, spin-polarised) to 4.3 min (120 k-points, spin-polarised, light settings) on 4 vCPUs, summing to 9.4 min.", "r²SCAN single point (24 atoms, 120 k-points, spin-polarised, light settings): 4 s on one H100 GPU.", "r²SCAN relaxation (24 atoms, 144 k-points, 5 steps): 96 s on 16 vCPUs (Intel Xeon).", "r²SCAN single point with band energies (24 atoms, 196 k-points, bands at 418 k-points): 94 s on 16 vCPUs (AMD EPYC).", "Together these used 89 vCPU-minutes and 4 s of an H100."]}}